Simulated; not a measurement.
{"formula": "TaAl3", "space_group": "Pmmn", "property": "optical response and colour of a metal", "method": {"name": "r²SCAN", "program": "dft", "known_error": "In our tests on 21 metals, its reflectance near 633 nm missed the measured one by 4 percentage points in the median, but by 19 to 28 in copper, TiN and AuAl₂, and in an earlier test by 38 in VN."}, "notes": ["The spectrum is that of independent particles, without local fields or spin–orbit coupling. The free electrons' damping isn't calculated, but taken as 0.1 eV. The transitions between bands are smeared by 0.1 eV, and their lifetimes, which would smooth peaks and dips, are left out.", "A reflectance is a flat surface's at normal incidence, and the colour is that of its mirror reflection in daylight. They and ε are means over polarisations. The film is free-standing and has that mean ε, and the sunlight is AM1.5G. The sphere is far smaller than the wavelength, and a value for a range is a mean over photon energy."], "caution": "Some of these results are doubtful; see the notes after them.", "structure": {"origin_choice": 2, "cell": {"a": 5.399, "b": 13.81, "c": 5.044}, "sites": [["Ta", "2a", 0.25, 0.25, 0.0806], ["Ta", "4e", 0.25, 0.5819, 0.6444], ["Al", "2b", 0.25, 0.75, 0.9395], ["Al", "4e", 0.25, 0.0831, 0.36], ["Al", "4f", 0.0006, 0.25, 0.5649], ["Al", "8g", 0.0009, 0.583, 0.1438]], "relaxed_in": "r²SCAN", "starting_structure": "a calculated one from the Alexandria database"}, "values": {"unscreened_plasma_energy_of_free_electrons_eV": null, "polarisation_of_plasmon_and_onset": "none, as they are those of the mean ε", "lowest_plasmon_eV": null, "interband_onset_eV": null, "reflectance_percent": {"450 nm": 56, "550 nm": 54, "633 nm": 53, "650 nm": 53}, "permittivity_at_633_nm": {"ε1": 20, "ε2": 27}, "interband_ε2": {"0.5 eV": 20, "0.75 eV": 21, "1 eV": 22, "1.25 eV": 23, "1.5 eV": 24, "2 eV": 27, "3 eV": 25, "5 eV": 15}, "colour_CIELAB": {"L*": 79, "a*": 0, "b*": -1, "C*": 1}, "sunlight_absorbed_by_an_opaque_piece_percent": 46, "daylight_through_a_10_nm_film_percent": 14, "width_of_hyperbolic_range_eV": 0.0, "absorption_of_a_small_sphere_in_water_um2_per_um3": {"400 to 700 nm": 7.2, "700 to 1350 nm": 2.4}, "mean_interband_ε2_from_800_to_2500_nm": 22}, "ground_state": {"method": "r²SCAN", "program": "dft", "energy_above_hull_meV_per_atom": 34, "magnetic_order": "none"}, "notes_on_the_results": {"notes": ["In this method it is a semimetal, whose few free carriers depend on how the Fermi level is smeared. Their plasma energy comes out about 0.8 eV (0.8 along a, 1.1 along b and 0.6 along c), which is too rough to count as a value, and the plasmon gets none either.", "Up to 8 eV, the mean ε₂ of the transitions between bands has a local peak of 28 at 2.2 eV. It is already over 1 at 0.3 eV, the lowest energy that is looked at, so no onset is given.", "At 633 nm, depending on the polarisation, it reflects 48% along a, 58% along b and 55% along c, a contrast of 10 points.", "The absorption of a small sphere of it in water has no strong, clear peak between 0.5 and 5 eV, but rises to 35 μm² per μm³ by 5 eV. The sphere's plasmon needs ε₁ near −3.5 and a small ε₂.", "From 3.09 eV to 4.05 eV, ε₁ is negative for one polarisation and positive for another. But to count as hyperbolic it has to be larger in size than ε₂ in both, and no such range is 0.05 eV wide. Within that stretch it comes nearest at 3.53 eV, where ε is 4.9 + 29i along a, 2.2 + 21i along b and −3.4 + 21i along c.", "The remaining notes are on the crystal's structure and ground state.", "The crystal lies 34 meV per atom above another structure of this formula, a measured one (COD 4312726) in space group I4/mmm.", "The ground state's bands, in r²SCAN, touch or overlap only slightly, and that functional can close a real gap."]}, "run_times": {"this_property": ["r²SCAN single point with independent-particle optics (24 atoms, 168 k-points, 84-point k-mesh for the optics, 209 bands, k·p interpolation between the k-points): 76 s on 16 vCPUs (AMD EPYC)."]}}